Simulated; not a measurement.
{"formula": "Ba2RuAuN", "space_group": "P4/mmm", "property": "Mössbauer parameters", "of": {"nucleus": "197Au"}, "method": {"name": "r²SCAN+rVV10", "program": "dft", "known_error": "Those of linear gold(I) were 11 to 38% too small, and those of square-planar gold(III) up to 1.9 mm/s off, most of all where the measured one is near zero."}, "notes": ["Spin–orbit coupling is left out, which can move the gradients at and beside Au. In our tests it moved some heavy elements' by next to nothing, and Bi's in Bi₂Se₃ by over half.", "The line was fitted to shifts from −1.47 to +2.45 mm/s, so one outside that range may be further off."], "values": {"sites": {"Au": {"isomer_shift_mm_per_s": null, "quadrupole_splitting_mm_per_s": 0.27, "Vzz_1e21_V_per_m2": 2.56, "asymmetry": 0, "Vzz_axis": "along c (towards a neighbouring Au)"}}}, "structure": {"cell": {"a": 5.701, "c": 3.779}, "sites": [["Ba", "2e", 0, 0.5, 0.5], ["Ru", "1a", 0, 0, 0], ["Au", "1c", 0.5, 0.5, 0], ["N", "1b", 0, 0, 0.5]], "relaxed_in": "r²SCAN+rVV10", "starting_structure": "a calculated one from the Alexandria database"}, "ground_state": {"method": "r²SCAN+rVV10", "program": "dft", "energy_above_hull_meV_per_atom": 51, "magnetic_order": "none"}, "notes_on_the_results": {"notes": ["The parameters are for atoms at rest. Velocities are for the γ ray of 77.3 keV. The splitting has the sign of eQVzz, for the ground level's tabulated quadrupole moment Q of +547 mb (Stone, IAEA, INDC(NDS)-0833, 2021).", "At Au the isomer shift comes out as +7.95 mm/s.", "At Au, a coarser mesh of k-points changes the quadrupole splitting by 0.02 mm/s.", "By Löwdin's projections in the DFT code, Au's d orbitals hold 9.73 electrons, and dxy + dx²−y² − (dxz + dyz)/2 − dz² is 0.00, with z along the axis of Vzz. These counts move charge from anions to cations, so they compare only between sites with like neighbours, and to about 0.03 electron. A positive imbalance makes Vzz more positive, but uneven p orbitals, which aren't counted, often outweigh it.", "The isomer shift is against a source in Pt, from the density at the nucleus by a straight line that is fitted to the measured shifts of 12 sites. It misses those by nearly a fifth of their range, so the shift isn't given as a value."]}, "run_times": {"this_property": ["r²SCAN+rVV10 single point with electric field gradients (5 atoms, 3,000 k-points): 31 s on 4 vCPUs (Intel Xeon).", "r²SCAN+rVV10 single point with electric field gradients on a coarser k-mesh as a check (5 atoms, 1,536 k-points): 19 s on 4 vCPUs (Intel Xeon).", "r²SCAN+rVV10 single point (5 atoms, 648 k-points): 15 s on 4 vCPUs (AMD EPYC).", "Together these used 4.3 vCPU-minutes."]}}